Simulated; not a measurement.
{"formula": "SnMoO4", "space_group": "Cmmm", "property": "magnetic moments under pressure", "method": {"name": "r²SCAN, from cells of slightly less and more volume with the shape and atoms relaxed, at 0 K", "program": "dft", "known_error": "In our tests of r²SCAN on three strongly magnetic metals, the net moment's fall with pressure was within 12% of the measured one in two of them, but three times too small in YFe₂, and in 29 crystals whose d ln m/d ln V was 1 or more, another meta-GGA found no magnetic order in half, and typically differed by a factor of two in the rest."}, "notes": ["The values leave out spin–orbit coupling.", "The remaining notes are on the crystal's structure and ground state.", "Without a U, r²SCAN can turn an insulating oxide or halide with moments into a metal.", "r²SCAN can give a metal moments that are too large, or that the real one lacks, and can choose the wrong order."], "caution": "Some of these results are doubtful; see the notes after them.", "values": {"log_moment_slope_with_log_volume": 0.35, "hydrostatic_bulk_modulus_GPa": 219}, "structure": {"cell": {"a": 6.681, "b": 6.648, "c": 3.196}, "sites": [["Sn", "2a", 0, 0, 0], ["Mo", "2c", 0.5, 0, 0.5], ["O", "4h", 0.1971, 0, 0.5], ["O", "4i", 0, 0.3108, 0]], "relaxed_in": "r²SCAN", "starting_structure": "a calculated one from the Alexandria database"}, "ground_state": {"method": "r²SCAN", "program": "dft", "energy_above_hull_meV_per_atom": 98, "magnetic_order": "ferromagnetic", "kind_of_order_is_decided_in_this_method": false}, "notes_on_the_results": {"notes": ["With 2% less and more volume (steps of 0.02 in ln V), and the shape and atoms relaxed, in the same magnetic order, the pressure changes by +4.59 and −4.15 GPa, which is a bulk modulus of 219 GPa. Each 1% of volume changes a by 0.39%, b by 0.44% and c by 0.17%.", "The integral of the spin density's size, which is 0.35 μB per atom, changes by −0.65% when squeezed and by +0.73% when stretched, so d ln m/d ln V is 0.35. The net moment doesn't change.", "Its elastic constants didn't settle whether the structure is mechanically stable, and these results are for it with its symmetry kept.", "The remaining notes are on the crystal's structure and ground state.", "Learned potentials relaxed some other structures of this formula and put them higher, and DFT didn't calculate them, so one may still be lower.", "The magnetic order is undecided, since the lowest states are too close to rank with confidence."]}, "run_times": {"this_property": ["r²SCAN relaxation in a fixed cell, 6 runs (6 atoms, 1,296 k-points, spin-polarised): from 10 s (2 steps) to 17 s (4 steps) on 16 vCPUs (AMD EPYC), summing to 76 s."]}}